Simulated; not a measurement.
{"material": "amorphous Al₂Si₂O₇ on GaN", "family": "amorphous insulators on GaN and silicon carbide", "design": {"channel": "GaN", "host": "Si", "guest": "Al", "share": 0.5, "nitrogen": 0}, "what": "one cell of amorphous Al₂Si₂O₇", "formula": "Al22O77Si22", "method": "Quenched from the melt with the learned potential PET-MAD, which also gave the vibrations, and relaxed with its cell in r²SCAN (our DFT code). The gap with vibrations is from one snapshot, so its difference from the gap at rest is noisy. A gap is at Γ. It passes over one filled level for every 20 anions, and up to as many empty ones that are spread over fewer than ten atoms. The optical permittivity is from r²SCAN in VASP.", "check_against_measurements": {"summary": "Barriers for holes were compared with 18 photoemission values from three groups, mostly of simple oxides on GaN. A change of insulator within one group's values was 0.63 eV off, against 1.03 eV for predicting no change, but among the metal oxides alone it was hardly better than predicting no change. Barriers for electrons failed the same check (1.6 eV off, no better than no change), and oxynitrides, the interface's own dipole and the other properties are unchecked.", "properties": {"barrier for holes": {"bar": "missed, with an error in a change of 0.63 eV, where 0.5 was allowed and predicting no change gives 1.03", "least_change_taken_as_resolved": "0.65 eV"}}, "failed": {"barrier for electrons": "an error in a change of 1.63 eV, against a bar of 0.50 and 1.60 for predicting no change"}}, "known_limit": "Against 12 measured cases on GaN and SiC, ten of this method's conduction edges were within about 0.8 eV, as often high as low. MgO's was about 3 eV too low, and that of an oxide of Al and Ti 1.5 eV too high. So a change in the barrier for electrons between insulators was no better than predicting none.", "caveats": ["By our own rule, a cell is partly crystallised if its cations' strongest Bragg peak is over half a perfect crystal's. Glassy ones have 0.15 to 0.4 of it, and some lie between.", "The hybrid's gaps of these glasses can miss those of real films by about 2 eV either way. Silica's is 9.9 eV against a measured 8.9 (Afanas'ev and Stesmans, 2000), and MgO's barriers on GaN are 2.3 eV for holes and 0.1 for electrons, against a measured 1.2 and 2.8 (Supardan and colleagues, 2019)."], "quench_ps": 13.8, "partly_crystallised": false, "density_g_cm3": 2.332, "optical_permittivity_zz": 2.25, "gap_ev": {"r2scan": 4.85, "hse06": 5.946, "dielectric_dependent_pbe0": 8.693, "dielectric_dependent_pbe0_with_vibrations": 8.47}, "cations": {"Al": {"anions_around": 4.136, "median_bond_angstrom": 1.778}, "Si": {"anions_around": 4.0, "median_bond_angstrom": 1.62}}, "largest_force_left_ev_angstrom": 0.039, "structure_from_learned_potential": {"lattice_angstrom": [[12.007, 0.0, 0.0], [0.0, 12.007, 0.0], [0.0, 0.0, 12.007]], "sites_fractional": [["O", 0.3519, 0.7376, 0.2564], ["Al", 0.6204, 0.1988, 0.1169], ["O", 0.4054, 0.002, 0.9316], ["O", 0.7373, 0.7104, 0.1248], ["Al", 0.6324, 0.7918, 0.1732], ["O", 0.1234, 0.3464, 0.4584], ["Al", 0.0072, 0.9549, 0.9439], ["O", 0.4087, 0.5451, 0.3844], ["O", 0.2623, 0.8307, 0.6136], ["Al", 0.565, 0.5103, 0.7382], ["O", 0.6922, 0.861, 0.4819], ["O", 0.8044, 0.5637, 0.4663], ["O", 0.8241, 0.411, 0.3096], ["O", 0.2006, 0.6305, 0.3799], ["O", 0.5411, 0.3013, 0.0332], ["O", 0.1608, 0.0304, 0.6274], ["O", 0.3586, 0.604, 0.0829], ["O", 0.9169, 0.223, 0.0822], ["Si", 0.8633, 0.2586, 0.5544], ["Si", 0.1495, 0.8989, 0.6007], ["O", 0.2765, 0.2041, 0.5465], ["O", 0.8159, 0.6355, 0.9394], ["O", 0.2792, 0.4311, 0.5585], ["O", 0.5555, 0.2781, 0.6417], ["O", 0.7447, 0.69, 0.6263], ["Al", 0.0513, 0.4389, 0.5463], ["Si", 0.8515, 0.1227, 0.0187], ["O", 0.162, 0.2296, 0.725], ["Al", 0.7705, 0.8742, 0.3599], ["Al", 0.2102, 0.2842, 0.0047], ["O", 0.0095, 0.3719, 0.2001], ["Si", 0.5746, 0.2734, 0.7723], ["O", 0.7425, 0.2874, 0.4935], ["Al", 0.9496, 0.8845, 0.4705], ["Si", 0.019, 0.2395, 0.1673], ["O", 0.8871, 0.7715, 0.3972], ["O", 0.5346, 0.1169, 0.1925], ["Si", 0.3371, 0.4782, 0.1301], ["O", 0.5656, 0.7323, 0.2888], ["Si", 0.1676, 0.3539, 0.7761], ["O", 0.3327, 0.0944, 0.7373], ["O", 0.8622, 0.5246, 0.1196], ["O", 0.9362, 0.9609, 0.8154], ["Si", 0.3229, 0.498, 0.665], ["O", 0.2641, 0.6181, 0.6767], ["Si", 0.9388, 0.8638, 0.7299], ["O", 0.8871, 0.7527, 0.791], ["Al", 0.1921, 0.8449, 0.9364], ["O", 0.0214, 0.5771, 0.5181], ["Al", 0.5536, 0.9845, 0.2286], ["Si", 0.3071, 0.7442, 0.7094], ["O", 0.3989, 0.7486, 0.4468], ["O", 0.4958, 0.1878, 0.8422], ["O", 0.0613, 0.8379, 0.6853], ["O", 0.4535, 0.5146, 0.6538], ["Si", 0.727, 0.825, 0.6038], ["Al", 0.5554, 0.7689, 0.7834], ["O", 0.6588, 0.3182, 0.1994], ["O", 0.3278, 0.3891, 0.0259], ["O", 0.7774, 0.1712, 0.312], ["O", 0.5268, 0.8831, 0.1191], ["O", 0.0888, 0.8914, 0.481], ["O", 0.3408, 0.3219, 0.3787], ["Al", 0.5851, 0.4133, 0.1197], ["Si", 0.8321, 0.2444, 0.8012], ["O", 0.2294, 0.4747, 0.2067], ["O", 0.3218, 0.2112, 0.9322], ["O", 0.4556, 0.4399, 0.1947], ["Si", 0.8936, 0.1222, 0.3535], ["O", 0.1491, 0.9815, 0.9381], ["O", 0.9204, 0.377, 0.5678], ["Al", 0.4461, 0.8788, 0.9959], ["Si", 0.7622, 0.5955, 0.0617], ["Al", 0.7753, 0.6535, 0.7933], ["O", 0.2568, 0.779, 0.8282], ["O", 0.8439, 0.1999, 0.6736], ["O", 0.6984, 0.266, 0.8147], ["O", 0.0434, 0.801, 0.9586], ["O", 0.1646, 0.6847, 0.1574], ["O", 0.6563, 0.8535, 0.7121], ["O", 0.9968, 0.1524, 0.2713], ["Al", 0.9635, 0.4731, 0.7823], ["Si", 0.3301, 0.6493, 0.3848], ["O", 0.5243, 0.3928, 0.8286], ["Al", 0.4469, 0.4121, 0.3471], ["Si", 0.7756, 0.5583, 0.5932], ["O", 0.0829, 0.4308, 0.6995], ["O", 0.9157, 0.0071, 0.0418], ["O", 0.8637, 0.8767, 0.6097], ["Si", 0.2919, 0.7127, 0.1319], ["O", 0.02, 0.5697, 0.8693], ["O", 0.6651, 0.4774, 0.6205], ["O", 0.6287, 0.6292, 0.7953], ["O", 0.6513, 0.5207, 0.0536], ["O", 0.8786, 0.9823, 0.3806], ["O", 0.9894, 0.5642, 0.2899], ["O", 0.4398, 0.746, 0.7054], ["O", 0.2914, 0.4128, 0.7701], ["Al", 0.9299, 0.624, 0.4198], ["Al", 0.1384, 0.5793, 0.2579], ["Al", 0.9633, 0.6897, 0.9114], ["Si", 0.3814, 0.1086, 0.8603], ["O", 0.8455, 0.5439, 0.7124], ["O", 0.3069, 0.8172, 0.0445], ["O", 0.9257, 0.168, 0.4768], ["O", 0.1312, 0.3469, 0.9032], ["O", 0.6904, 0.911, 0.2465], ["O", 0.8657, 0.1498, 0.8868], ["O", 0.1409, 0.226, 0.1133], ["Al", 0.7217, 0.3091, 0.334], ["Al", 0.6212, 0.3553, 0.5395], ["O", 0.7221, 0.1262, 0.0493], ["O", 0.5307, 0.7988, 0.918], ["Al", 0.4341, 0.3183, 0.9374], ["Si", 0.4602, 0.7992, 0.3364], ["Si", 0.9134, 0.461, 0.2275], ["Si", 0.2333, 0.139, 0.6556], ["O", 0.4679, 0.9303, 0.3331], ["Si", 0.2538, 0.3218, 0.4792], ["O", 0.5794, 0.3717, 0.4005], ["O", 0.8955, 0.3569, 0.826]]}, "structure_after_r2scan": {"lattice_angstrom": [[11.923, 0.035, 0.133], [0.035, 11.99, 0.444], [0.133, 0.444, 12.191]], "sites_fractional": [["O", 0.3484, 0.732, 0.25], ["Al", 0.6269, 0.1977, 0.1258], ["O", 0.4078, 0.0035, 0.9415], ["O", 0.7329, 0.7123, 0.1195], ["Al", 0.6351, 0.7901, 0.1812], ["O", 0.1229, 0.3562, 0.4706], ["Al", 0.0033, 0.9482, 0.9363], ["O", 0.4123, 0.5405, 0.3636], ["O", 0.2692, 0.8396, 0.6154], ["Al", 0.5656, 0.5149, 0.7325], ["O", 0.6952, 0.866, 0.483], ["O", 0.8027, 0.5702, 0.4643], ["O", 0.8146, 0.4144, 0.3125], ["O", 0.1945, 0.6094, 0.369], ["O", 0.5496, 0.3008, 0.0338], ["O", 0.1696, 0.0396, 0.6264], ["O", 0.3605, 0.602, 0.0835], ["O", 0.9288, 0.2165, 0.0757], ["Si", 0.8633, 0.262, 0.5562], ["Si", 0.1562, 0.9102, 0.6009], ["O", 0.284, 0.2241, 0.5667], ["O", 0.8106, 0.6391, 0.9354], ["O", 0.2846, 0.4511, 0.5468], ["O", 0.5491, 0.284, 0.6437], ["O", 0.7526, 0.689, 0.6237], ["Al", 0.0466, 0.4468, 0.5501], ["Si", 0.859, 0.1171, 0.0238], ["O", 0.1509, 0.2262, 0.7348], ["Al", 0.7745, 0.8832, 0.3616], ["Al", 0.213, 0.2911, 0.0057], ["O", 0.9989, 0.3735, 0.1951], ["Si", 0.5736, 0.2767, 0.7708], ["O", 0.7402, 0.2884, 0.5004], ["Al", 0.9571, 0.8858, 0.4691], ["Si", 0.019, 0.2432, 0.1662], ["O", 0.8939, 0.7797, 0.3948], ["O", 0.532, 0.1147, 0.1952], ["Si", 0.3358, 0.4725, 0.1258], ["O", 0.5628, 0.726, 0.2948], ["Si", 0.1648, 0.3511, 0.7745], ["O", 0.33, 0.1004, 0.7516], ["O", 0.8588, 0.5312, 0.1191], ["O", 0.9262, 0.955, 0.813], ["Si", 0.3243, 0.5026, 0.6575], ["O", 0.2655, 0.6212, 0.6778], ["Si", 0.9398, 0.8655, 0.727], ["O", 0.8935, 0.7462, 0.7823], ["Al", 0.1915, 0.8387, 0.9303], ["O", 0.0172, 0.5863, 0.5171], ["Al", 0.5487, 0.9786, 0.2264], ["Si", 0.3091, 0.7445, 0.7102], ["O", 0.3815, 0.7311, 0.4407], ["O", 0.4964, 0.1908, 0.8491], ["O", 0.0668, 0.8486, 0.6884], ["O", 0.4562, 0.5195, 0.6477], ["Si", 0.7327, 0.8251, 0.6027], ["Al", 0.5569, 0.7666, 0.7869], ["O", 0.6563, 0.3158, 0.2038], ["O", 0.3322, 0.3921, 0.0208], ["O", 0.7723, 0.174, 0.3244], ["O", 0.5296, 0.881, 0.1197], ["O", 0.0951, 0.9057, 0.4843], ["O", 0.3359, 0.3243, 0.3819], ["Al", 0.5841, 0.41, 0.1175], ["Si", 0.8337, 0.2397, 0.8008], ["O", 0.2231, 0.4638, 0.1974], ["O", 0.3232, 0.213, 0.941], ["O", 0.4521, 0.4278, 0.19], ["Si", 0.8923, 0.1294, 0.3618], ["O", 0.1463, 0.975, 0.9235], ["O", 0.9142, 0.3838, 0.5653], ["Al", 0.451, 0.8754, 0.9983], ["Si", 0.7568, 0.6006, 0.0591], ["Al", 0.777, 0.6514, 0.7873], ["O", 0.2553, 0.7711, 0.8274], ["O", 0.8542, 0.1987, 0.6776], ["O", 0.6992, 0.2656, 0.8061], ["O", 0.0407, 0.7928, 0.953], ["O", 0.1628, 0.6796, 0.1523], ["O", 0.6642, 0.8473, 0.7124], ["O", 0.9943, 0.1579, 0.2749], ["Al", 0.9636, 0.47, 0.7892], ["Si", 0.3231, 0.6352, 0.3738], ["O", 0.5254, 0.3942, 0.8261], ["Al", 0.4476, 0.4062, 0.3415], ["Si", 0.783, 0.5571, 0.5929], ["O", 0.0791, 0.433, 0.6992], ["O", 0.9223, 0.9984, 0.0419], ["O", 0.8691, 0.8778, 0.6058], ["Si", 0.2916, 0.7086, 0.1287], ["O", 0.0155, 0.5616, 0.8742], ["O", 0.6688, 0.4782, 0.6211], ["O", 0.629, 0.626, 0.7935], ["O", 0.6472, 0.5246, 0.054], ["O", 0.8806, 0.9889, 0.3857], ["O", 0.984, 0.5608, 0.2885], ["O", 0.4432, 0.7451, 0.7095], ["O", 0.2905, 0.4047, 0.7556], ["Al", 0.9295, 0.6289, 0.4134], ["Al", 0.134, 0.5668, 0.2502], ["Al", 0.9622, 0.684, 0.9076], ["Si", 0.38, 0.1127, 0.8701], ["O", 0.8475, 0.5398, 0.7141], ["O", 0.3077, 0.8144, 0.038], ["O", 0.9259, 0.1753, 0.4788], ["O", 0.1324, 0.3488, 0.9017], ["O", 0.6898, 0.9075, 0.2494], ["O", 0.8608, 0.1421, 0.8911], ["O", 0.1456, 0.2347, 0.1201], ["Al", 0.7143, 0.3095, 0.3396], ["Al", 0.621, 0.3623, 0.5407], ["O", 0.7321, 0.1236, 0.0681], ["O", 0.5314, 0.7987, 0.917], ["Al", 0.4413, 0.3155, 0.9411], ["Si", 0.4521, 0.7888, 0.335], ["Si", 0.9062, 0.4637, 0.2284], ["Si", 0.2328, 0.1458, 0.6674], ["O", 0.4586, 0.92, 0.329], ["Si", 0.255, 0.3353, 0.4863], ["O", 0.5785, 0.3703, 0.402], ["O", 0.8979, 0.3484, 0.8282]]}, "run_times": ["r²SCAN and HSE06 on the channel's crystal in our DFT code (4 atoms): 11 s on 16 vCPUs (Intel Xeon).", "melt, quench and vibrations of the glass with PET-MAD, 6 runs (121 atoms): 1,973 to 2,787 s each on 4 vCPUs (AMD EPYC).", "r²SCAN relaxation of the glass in our DFT code, 6 runs (121 atoms): 88 to 274 s each on 16 vCPUs (AMD EPYC).", "levels of the glass in our DFT code, once with HSE06 and twice with dielectric-dependent PBE0, 6 runs (121 atoms): 221 to 248 s each on 16 vCPUs (AMD EPYC).", "melt and quench of the insulator on the channel with PET-MAD, 10 runs (298 atoms): 696 to 2,101 s each on 16 vCPUs (AMD EPYC, Intel Xeon).", "r²SCAN relaxation of the stack in our DFT code, 10 runs (388 atoms): 343 to 604 s each on 16 vCPUs (AMD EPYC, Intel Xeon)."]}